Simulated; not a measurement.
{"formula": "Ba2CuAu6Sn", "space_group": "C2/m", "property": "Bader charges", "method": {"name": "r²SCAN, with Bader's analysis of the density", "program": "our DFT code", "known_error": "In our tests on over 100 crystals, our DFT code's and VASP's mean charges of an element differed by 0.01 e in the median, and by about 0.3 e at most, in perchlorates, where our DFT code's match a calculation with all the electrons."}, "notes": ["Sites are numbered by element in the order of the structure's list, and are given only where an element's atoms differ by 0.05 e or more.", "A Bader charge is not an oxidation state: in a salt it's usually smaller, and in an alloy it also counts how the atoms share the space.", "Our own script averages the atoms' charges, and gives any maximum of the density on a bond between two like atoms of a non-metal or metalloid to those atoms.", "Electrons between the atoms, as in an electride, count as an atom's unless the density has a maximum there.", "The values leave out spin–orbit coupling."], "values": {"mean_charges_e": {"Ba": 1.43, "Cu": 0.25, "Au": -0.62, "Sn": 0.6}, "charges_of_unlike_sites_e": {"Au1": -0.55, "Au2": -0.65}, "mean_basin_volumes_Å3": {"Ba": 28.3, "Cu": 13.5, "Au": 27.4, "Sn": 21.6}}, "structure": {"cell": {"a": 12.391, "b": 6.428, "c": 8.22, "beta": 128.5}, "sites": [["Ba", "4i", 0.258, 0, 0.7043], ["Cu", "2a", 0, 0, 0], ["Au", "4i", 0.245, 0, 0.1267], ["Au", "8j", 0.0303, 0.2277, 0.7787], ["Sn", "2d", 0, 0.5, 0.5]], "relaxed_in": "r²SCAN", "starting_structure": "a calculated one from the Alexandria database"}, "ground_state": {"method": "r²SCAN", "program": "our DFT code", "energy_above_hull_meV_per_atom": 71, "magnetic_order": "none"}, "run_times": {"this_property": ["Our DFT code, r²SCAN single point with Bader charges (10 atoms, 360 k-points): 30 s on 16 vCPUs (Intel Xeon)."]}}